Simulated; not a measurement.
{"formula": "Ba2AgPtO6", "space_group": "I4/m", "property": "band gap", "method": {"name": "HSE06, without phonons or spin–orbit coupling", "program": "dft", "known_error": "In our one test on a magnet of a 4d or 5d metal HSE06's gap was about 2 eV wider than the measured one, and in 44 magnetic insulators of 3d metals it missed by 0.7 eV on average."}, "notes": ["The least direct gap is taken within one spin.", "HSE06's band edges were sought on its k-mesh, at points where the ground state's bands lie at or near their edges, and where its own levels pointed to a narrower gap. So a place that symmetry doesn't fix is usually taken from those bands, and is only rough.", "HSE06 with spin–orbit coupling isn't set up here for magnets.", "Spin–orbit coupling, which is left out, may change this gap.", "Coordinates of k are in the reciprocal axes of the conventional cell.", "The remaining notes are on the crystal's structure and ground state.", "Without a U, r²SCAN can turn an insulating oxide or halide with moments into a metal.", "The magnetic orders were compared without spin–orbit coupling, which is strong on Pt, and can change which is lowest.", "r²SCAN can give a metal moments that are too large, or that the real one lacks, and can choose the wrong order."], "caution": "Some of these results are doubtful; see the notes after them.", "structure": {"cell": {"a": 5.716, "c": 8.877}, "sites": [["Ag", "2a", 0, 0, 0], ["Ba", "4d", 0, 0.5, 0.25], ["Pt", "2b", 0, 0, 0.5], ["O", "4e", 0, 0, 0.2804], ["O", "8h", 0.2094, 0.3166, 0]], "relaxed_in": "r²SCAN", "starting_structure": "a calculated one from the Alexandria database"}, "values": {"band_gap_eV": 0.43, "gap_type": "indirect", "valence_top_at": "near k = (0.43, 0.4, 0.53)", "conduction_bottom_at": "near k = (0.4, 0.6, 0.07)", "least_direct_gap_eV": 0.63, "least_direct_gap_at": "near k = (0.45, 0.55, 0.34)", "band_gap_with_spin_orbit_eV": null, "sizes_of_the_largest_moments_within_atomic_spheres_μB": {"Pt": 0.71, "Ag": 0.46, "O": 0.26}}, "ground_state": {"method": "r²SCAN", "program": "dft", "energy_above_hull_meV_per_atom": 85, "band_gap_eV": 0.0, "band_gap_with_spin_orbit_eV": 0.0, "magnetic_order": "ferromagnetic"}, "notes_on_the_results": {"notes": ["At their nearest, the two edges' k-points lie 0.29 Å⁻¹ apart.", "Both edges belong to the minority spin.", "HSE06 can hold up moments and open a false gap in a compound of a 4d or 5d metal that is really a metal, as many ruthenates and molybdates are.", "The remaining notes are on the crystal's structure and ground state.", "The crystal's relaxation began in space group P2_1/c with 20 atoms in the primitive cell, and ended within 0.03 Å of the higher symmetry of space group I4/m."]}, "run_times": {"this_property": ["HSE06 single point with band energies, 5 runs (10 atoms, 5×5×5 k-mesh, spin-polarised): from 64 s (bands at 15 k-points) to 82 s (bands at 16 k-points) on 16 vCPUs (AMD EPYC), summing to 6.0 min.", "PBEsol+U single point, 4 runs (10 atoms, 3×3×3 k-mesh, spin-polarised): 7 to 9 s each on 4 vCPUs (AMD EPYC), summing to 31 s.", "PBEsol+U search for the lowest filling of the orbitals (10 atoms, 3×3×3 k-mesh, spin-polarised, light settings): 14 s on 4 vCPUs (AMD EPYC).", "Together these used 99 vCPU-minutes."]}}